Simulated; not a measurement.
{"formula": "Ca4MgAl2Si3O14", "space_group": "P1", "property": "refractive index and optical absorption", "method": {"name": "r²SCAN by independent particles, moved to HSE06's gap, without excitons, local fields, phonons or spin–orbit coupling", "program": "dft", "known_error": "In our tests on 54 crystals with direct gaps over 1.2 eV, it missed the refractive index measured below the gap by 3% on average, while Abbe numbers were about a quarter too high, and absorption near the edge was often only half the measured."}, "notes": ["The onsets share the error of HSE06's gap. In our tests on 19 crystals other than halides to which it gave over 6 eV, HSE06 missed the measured gap, mostly an edge of absorption, by 0.65 eV on average, and was usually too narrow.", "The remaining notes are on the crystal's structure and ground state.", "The gap in r²SCAN is typically 20 to 30% too narrow, by our tests."], "structure": {"cell": {"a": 5.023, "b": 7.742, "c": 7.777, "alpha": 90.12, "beta": 89.68, "gamma": 89.62}, "sites": [["Ca", "1a", 0, 0, 0], ["Ca", "1a", 0.0238, 0.3421, 0.332], ["Ca", "1a", 0.0233, 0.849, 0.5247], ["Ca", "1a", 0.0347, 0.5292, 0.8442], ["Mg", "1a", 0.5222, 0.1776, 0.6641], ["Al", "1a", 0.5291, 0.6765, 0.1741], ["Al", "1a", 0.5688, 0.8137, 0.8133], ["Si", "1a", 0.4626, 0.0313, 0.3042], ["Si", "1a", 0.4741, 0.3224, 0.0303], ["Si", "1a", 0.585, 0.5349, 0.5222], ["O", "1a", 0.2275, 0.8096, 0.8139], ["O", "1a", 0.266, 0.5389, 0.5169], ["O", "1a", 0.3056, 0.0904, 0.477], ["O", "1a", 0.3316, 0.2924, 0.8483], ["O", "1a", 0.3312, 0.4989, 0.1093], ["O", "1a", 0.3242, 0.8483, 0.2467], ["O", "1a", 0.3469, 0.168, 0.1556], ["O", "1a", 0.7083, 0.6628, 0.6683], ["O", "1a", 0.7283, 0.6058, 0.3442], ["O", "1a", 0.7257, 0.7455, 0.0046], ["O", "1a", 0.7294, 0.3513, 0.5545], ["O", "1a", 0.7383, 0.9995, 0.7567], ["O", "1a", 0.7804, 0.0276, 0.3053], ["O", "1a", 0.792, 0.3239, 0.039]], "relaxed_in": "r²SCAN", "starting_structure": "a calculated one from the Materials Project"}, "values": {"refractive_index_at_long_wavelengths": 1.64, "electronic_permittivity": 2.7, "refractive_index_at_589_nm": 1.66, "refractive_index_at_589_nm_by_polarisation": {"at 30° from b": 1.65, "at 32° from c": 1.66, "nearly perpendicular to the bc plane": 1.66}, "birefringence_at_long_wavelengths": 0.01, "birefringence_at_589_nm": 0.01, "abbe_number": 63, "onset_of_direct_absorption_at_1_per_μm_eV": 6.54, "onset_above_band_gap_eV": 0.51, "onset_of_direct_absorption_at_10_per_μm_eV": 7.43, "direct_absorption_at_589_nm_per_μm": 0, "efficiency_of_an_ideal_solar_cell_0.5_μm_thick_by_direct_absorption_percent": 0.0}, "measured": ["Measured on Ca4MgAl2Si3O14 (phase not stated): refractive index 1.653 (at 589 nm, in the basal plane).", "Measured on Ca4MgAl2Si3O14 (phase not stated): refractive index 1.652 (at 589 nm, along c)."], "ground_state": {"method": "r²SCAN", "program": "dft", "energy_above_hull_meV_per_atom": 35, "magnetic_order": "none"}, "notes_on_the_results": {"notes": ["Every transition is moved up by 1.04 eV, which makes the least direct gap 6.36 eV, as in HSE06. The band gap in HSE06 is 6.03 eV, and without phonons nothing is absorbed between the two.", "The transition across r²SCAN's least direct gap, at Γ, is weak: its Kane energy 2|p|²/m is 0.47 eV, as a mean over polarisations. The first transition at that point whose mean Kane energy is 1 eV or more lies 0.45 eV higher.", "Some polarisation reaches 1 per μm at 6.42 eV, and at 6.67 eV all of them do, a spread of 0.24 eV. The first polarisation lies at 39° from a and the last at 47° from a, 81° apart.", "Up to 13 eV, the mean ε₂, smoothed, has a peak of 3.5 at 10.0 eV."]}, "run_times": {"this_property": ["HSE06 single point with band energies (24 atoms, 16 k-points, bands at 4 k-points): 35 s on 16 vCPUs (AMD EPYC).", "r²SCAN single point with independent-particle optics, 2 runs (24 atoms, 54 k-points): 19 s (1 k-point for the optics, 64 empty bands) and 3.6 min (88 empty bands) on 16 vCPUs (AMD EPYC).", "Together these used 72 vCPU-minutes."]}}